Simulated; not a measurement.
{"formula": "Ra4GdIr3O12", "space_group": "R-3m", "property": "Mössbauer parameters", "of": {"nucleus": "155Gd"}, "method": {"name": "r²SCAN", "program": "dft", "known_error": "In our tests its isomer shifts missed 17 measured ones by 0.02 mm/s on average, of a range of 0.7."}, "notes": ["The parameters are for atoms at rest. Velocities are for the γ ray of 86.5 keV. The coupling is eQVzz, for the ground level's tabulated quadrupole moment Q of +1270 mb (Stone, IAEA, INDC(NDS)-0833, 2021).", "The isomer shift is against a source in SmPd₃, from the density at the nucleus by a straight line that is fitted to the measured shifts of 17 sites. Thirteen of those sites are in closely related silicides, and none is in an oxide. In our tests on three metals, Vzz was 0.4 to 1.6 times the measured one.", "Spin–orbit coupling is left out, which can move the gradients at and beside Gd and Ir. In our tests it moved some heavy elements' by next to nothing, and Bi's in Bi₂Se₃ by over half.", "The gradients are those of the magnetic state, whose order, uneven filling of the orbitals or slight distortion can give a site a gradient or an asymmetry that the structure's symmetry forbids.", "The remaining notes are on the crystal's structure and ground state.", "Nearly all the compounds of Ra from which the hull is built are copies of like elements' compounds, so a missing competing phase is likelier than usual.", "The ground state's band edges weren't searched for again with spin–orbit coupling, so its gap with that may be too wide. The ground state's two gaps alone don't show whether spin–orbit coupling has inverted the bands.", "Without a U, r²SCAN can turn an insulating oxide or halide with moments into a metal.", "The magnetic orders were compared without spin–orbit coupling, which is strong on Ir, and can change which is lowest.", "r²SCAN can give a metal moments that are too large, or that the real one lacks, and can choose the wrong order."], "structure": {"cell": {"a": 5.996, "c": 29.537}, "sites": [["Ra", "6c", 0, 0, 0.1291], ["Ra", "6c", 0, 0, 0.2864], ["Gd", "3a", 0, 0, 0], ["Ir", "3b", 0, 0, 0.5], ["Ir", "6c", 0, 0, 0.4141], ["O", "18h", 0.1537, 0.8463, 0.4576], ["O", "18h", 0.1556, 0.8444, 0.6231]], "relaxed_in": "r²SCAN", "starting_structure": "a guess, made by putting other elements into another crystal's structure, with its cell estimated from like compounds, by learned potentials and a fit to DFT's volumes"}, "values": {"sites": {"Gd": {"isomer_shift_mm_per_s": 0.5, "quadrupole_coupling_mm_per_s": 0.91, "Vzz_1e21_V_per_m2": 2.08, "asymmetry": 0.01, "Vzz_axis": "along c"}}}, "ground_state": {"method": "r²SCAN", "program": "dft", "energy_above_hull_meV_per_atom": 0, "magnetic_order": "antiferromagnetic"}, "notes_on_the_results": {"notes": ["No hyperfine field is given, since in our tests at Eu and Gd its contact part was 3 to 8 times the whole measured field.", "The remaining notes are on the crystal's structure and ground state.", "The crystal's relaxation began in space group C2/m with 20 atoms in the primitive cell, and ended within 0.03 Å of the higher symmetry of space group R-3m.", "The ground state's Fermi level lies about 0.3 eV below a gap of about 0.4 eV, with 4 holes between them for every 40 atoms."]}, "run_times": {"this_property": ["r²SCAN single point with electric field gradients, 2 runs (40 atoms, spin-polarised): 8.4 min (98 k-points) and 12 min (189 k-points) on 16 vCPUs (Intel Xeon)."]}}